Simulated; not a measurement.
{"formula": "Sr3MnHf2O9", "space_group": "P-3m1", "property": "lattice thermal conductivity", "of": {"temperature_K": 300}, "method": {"name": "harmonic phonons by finite displacements in r²SCAN+U", "program": "Our DFT code for the forces and phonopy 4.13 for the interpolation, with our own scripts for the force constants and sums", "known_error": "In our tests of r²SCAN, 11 of 136 crystals with a measured structure had an imaginary mode, and in 7 crystals whose lowest mode was at 20i to 73i cm⁻¹, VASP's lay within 9 cm⁻¹ of it."}, "notes": ["Its magnetic state has less symmetry than its space group, as has any distortion that comes with it, which can split modes, and where it makes two kinds of one named point, the softer is listed.", "The values leave out spin–orbit coupling.", "The remaining notes are on the crystal's structure and ground state.", "In our tests on oxides, the gap in r²SCAN with a U missed measured ones by 0.5 eV on average, and was about as often too wide as too narrow.", "r²SCAN+U can choose the wrong magnetic order, or give one to a crystal that really has none."], "caution": "Some of these results are doubtful; see the notes after them.", "values": {"conductivity_W_per_m_K": null}, "structure": {"cell": {"a": 5.658, "c": 6.942}, "sites": [["Sr", "1a", 0, 0, 0], ["Sr", "2d", "1/3", "2/3", 0.3374], ["Mn", "1b", 0, 0, 0.5], ["Hf", "2d", "1/3", "2/3", 0.8236], ["O", "3e", 0.5, 0, 0], ["O", "6i", 0.1594, 0.8406, 0.6571]], "relaxed_in": "r²SCAN+U (U = 1.7 eV on Mn)", "starting_structure": "a calculated one from the Alexandria database"}, "ground_state": {"method": "r²SCAN+U", "program": "our DFT code", "energy_above_hull_meV_per_atom": 18, "magnetic_order": "antiferromagnetic"}, "notes_on_the_results": {"notes": ["No conductivity was calculated, since the Boltzmann equation needs every phonon to be real.", "There are imaginary modes at 3 of the 6 wavevectors that were calculated. The lowest calculated mode is 124i cm⁻¹ at A. It has 100% of its kinetic energy on O, and moves the atoms mostly perpendicular to c. O moves furthest. So the crystal would distort at 0 K, unless zero-point motion prevents it. Heat can make such a structure stable, which harmonic phonons can't show."]}, "run_times": {"this_property": ["Our DFT code, r²SCAN+U single point, 132 runs (spin-polarised): from 36 s (30 atoms, 64 k-points) to 2.5 min (60 atoms, 32 k-points) on 16 vCPUs (AMD EPYC), summing to 3.1 h.", "Our DFT code, PBEsol+U single point (30 atoms, 24 k-points, spin-polarised): 26 s on 4 vCPUs (AMD EPYC).", "Our DFT code, PBEsol+U single point (30 atoms, 96 k-points, spin-polarised): 25 s on 16 vCPUs (AMD EPYC).", "Our DFT code, PBEsol+U relaxation (30 atoms, 24 k-points, spin-polarised, 6 steps): 17 s on 16 vCPUs (AMD EPYC).", "Our DFT code, PBEsol+U single point with band energies, 3 runs (30 atoms, 96 k-points, spin-polarised): from 29 s (bands at 10 k-points) to 44 s (bands at 69 k-points) on 16 vCPUs (AMD EPYC), summing to 1.9 min.", "Our DFT code, PBEsol+U DFPT permittivity and Born charges with their ground state (30 atoms, 48 k-points, further k-points of its own for the field's response, spin-polarised): 6.0 min on 16 vCPUs (AMD EPYC).", "phonopy, phonon spectrum and thermal properties from given force constants (15 atoms): 7 s on 4 vCPUs (AMD EPYC).", "phonopy, phonon density of states from given force constants (15 atoms): 4 s on 4 vCPUs (AMD EPYC).", "Together these used 52 vCPU-hours."]}}